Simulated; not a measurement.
{"formula": "Na2Mg2NiH6", "space_group": "Pnma", "property": "point defect", "of": {"defect": "Ni vacancy"}, "method": {"name": "HSE06 supercell at one k-point, with the atoms held where r²SCAN left them after a search in PBEsol, and corrected for its size", "program": "VASP 6.6.1, with our DFT code for the band gap and the permittivities, and pydefect 0.10.1 for the correction"}, "notes": ["Charges from +2 to −2 were calculated, in a supercell of 88 atoms whose images lie 9.9 Å apart. There, at one mean-value k-point, away from Γ, VASP relaxed 16 defect structures with PBEsol, and then, with r²SCAN, the best at each charge that the defect held. A relaxation stops, often at its first step in the second functional, once it is predicted to gain under 4 meV more in the first or 8 meV in the second, and that gain is counted. One that runs out of steps may have up to 50 meV left. The size correction (after Kumagai and Oba) uses a static permittivity of 8.9 to 15.4 by axis.", "Only the nearest neighbours are listed, so longer bonds may be left out.", "In such a compound of Ni, HSE06's gap may be too wide as well as too narrow, and the levels' depths err with it.", "The remaining notes are on the crystal's structure and ground state.", "The gap in r²SCAN is typically 20 to 30% too narrow, by our tests."], "caution": "Some of these results are doubtful; see the notes after them.", "values": {"host_band_gap_eV": 2.6, "stable_charges": [2, 0], "transition_levels": [{"charges": "+2/0", "above_valence_band_eV": 0.02, "below_conduction_band_eV": 2.58}]}, "structure": {"cell": {"a": 11.311, "b": 8.36, "c": 5.345}, "sites": [["Na", "4c", 0.1063, 0.25, 0.0447], ["Na", "4c", 0.3287, 0.25, 0.5648], ["Mg", "8d", 0.1272, 0.5077, 0.5635], ["Ni", "4c", 0.4998, 0.25, 0.9443], ["H", "4c", 0.132, 0.25, 0.4731], ["H", "4c", 0.4088, 0.25, 0.1653], ["H", "8d", 0.0217, 0.6035, 0.2664], ["H", "8d", 0.2234, 0.4843, 0.8711]], "relaxed_in": "r²SCAN", "starting_structure": "a measured one from the Crystallography Open Database"}, "ground_state": {"method": "r²SCAN", "program": "our DFT code", "energy_above_hull_meV_per_atom": 0, "magnetic_order": "none"}, "notes_on_the_results": {"notes": ["VASP then ran HSE06 on five of the defect's structures and on the perfect cell, with the atoms held. Those are the states that were stable in r²SCAN or might become so, and the hybrid hasn't tested any other charge. The valence-band top is the perfect cell's highest level, moved by r²SCAN's step from its k-point to the true top, and the gap of 2.6 eV is HSE06's by our DFT code.", "As the Fermi level rises through the gap, the defect's charge goes from +2 to 0. (+2/0) lies 0.02 eV above the valence-band top and 2.58 eV below the conduction-band bottom. It takes more than one electron at once (negative U), and there the charge +1 lies 0.78 eV higher. No negative state was found to be stable in the gap (though the crossing (0/−1) lies only 0.11 eV inside the conduction band).", "Counting from the valence-band top, the study from r²SCAN's energies, in the same gap, has (+2/0) at 0.05 eV.", "At a charge of 0, its 4 nearest H (at first 1.57 Å away) move about 0.15 Å outwards. At a charge of +2, one H atom nearby moves 1.0 Å, and then has 1 H at 0.77 Å, while one other H atom moves 0.9 Å.", "That near the valence-band top, and at so high a charge, (+2/0) may not lie in the gap at all, given the error of the correction for the cell's size."], "on_the_method": {"known_error": "This sort of defect wasn't checked systematically, but donors' levels deeper than 0.1 eV were 0.3 eV from measured ones on average, and anion vacancies' 0.5 eV."}}, "run_times": {"this_property": ["Our DFT code, r²SCAN single point (44 atoms, 24 k-points): 22 s on 4 vCPUs (AMD EPYC).", "Our DFT code, HSE06 single point with band energies (44 atoms, 30 k-points, bands at 3 k-points): 2.3 min on 32 vCPUs (AMD EPYC).", "Our DFT code, r²SCAN single point with band energies (44 atoms, 54 k-points, bands at 4 k-points): 10 s on 16 vCPUs (AMD EPYC).", "Our DFT code, r²SCAN DFPT Γ-point phonons, permittivity and Born charges with their ground state (44 atoms, 36 k-points, further k-points of its own for the field's response): 2.5 min on 16 vCPUs (AMD EPYC).", "pydefect, finite-size charge corrections, 20 runs: 2 to 3 s each on 4 vCPUs (AMD EPYC), summing to 42 s.", "Its runs, timed or not, include those on the perfect crystal, and the semilocal search for the defect's structures."]}}